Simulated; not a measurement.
{"formula": "NbMo6Cr", "space_group": "Amm2", "property": "orbital make-up of the electronic states", "method": {"name": "r²SCAN, with Löwdin's projections of the states", "program": "our DFT code", "known_error": "In our tests on 61 crystals, our DFT code and VASP agreed within 0.05 eV on a centre and 1 point on a share nine times in ten, but another choice of orbitals often changes a share by 10 to 60% of itself, and typically moves a centre by 0.1 eV, or by 0.3 for an early metal's d and 0.7 for a metal's p."}, "notes": ["Our DFT code projects the states on free atoms' orbitals, made orthogonal by Löwdin's method, and our own script averages over energy, so counts and shares are approximate.", "A shell's centre is the mean energy of the middle 80% of its filled states, over all its element's atoms, and its marks are the means around their 10% and 90% points. Its count includes its share of the bonds, so a formally empty shell has one too.", "Energies are from the Fermi level, and states are counted down to −17 eV. A shell may have gaps between its marks, so its centre is a mean and needn't be a level. Weight in a distant band can pull a mark far out, and the centre too.", "Densities of states are of both spins, and are converged to about 5%, except beside narrow peaks and in dips. Those at the Fermi level are averaged over about 0.1 eV, so beside a steep edge they take in its tail.", "The rest of the states lies in shells that aren't named, such as most elements' outer s, or in no orbital, as between the atoms. Most metals' empty p shells aren't projected on, so their neighbours' counts and shares take in part of that weight.", "The remaining notes are on the crystal's structure and ground state.", "r²SCAN puts the magnetic metals Cr, Fe and Co too low in energy beside many of their compounds, so one that has been made can seem unstable, most of all where that element is among its competing phases.", "r²SCAN can give a metal moments that are too large, or that the real one lacks, and can choose the wrong order."], "values": {"filled_shells": {"Nb 4d": {"electrons_per_atom": 4.2, "centre_eV": -2.61, "lower_mark_eV": -4.5, "upper_mark_eV": -0.9}, "Mo 4d": {"electrons_per_atom": 5.2, "centre_eV": -2.77, "lower_mark_eV": -4.5, "upper_mark_eV": -1.0}, "Cr 3d": {"electrons_per_atom": 5.0, "centre_eV": -2.02, "lower_mark_eV": -3.8, "upper_mark_eV": -0.6}}, "states_at_the_fermi_level_per_eV_per_atom": 0.44, "mean_states_per_eV_per_atom_in_ranges_from_the_fermi_level": {"−1.5 to 0 eV": 0.85, "−0.3 to 0 eV": 0.49, "0 to 0.3 eV": 0.52, "0 to 1.5 eV": 0.9}, "shares_at_the_fermi_level_percent": {"Mo 4d": 60, "Cr 3d": 15, "Nb 4d": 9, "the rest": 17}, "states_at_the_fermi_level_per_eV_per_atom_of_its_element": {"Nb 4d": 0.3, "Mo 4d": 0.35, "Cr 3d": 0.53}}, "structure": {"cell": {"a": 4.436, "b": 8.883, "c": 6.281}, "sites": [["Nb", "2a", 0, 0, 0], ["Mo", "2a", 0, 0, 0.4955], ["Mo", "2b", 0.5, 0, 0.7437], ["Mo", "4d", 0, 0.2476, 0.2483], ["Mo", "4e", 0.5, 0.2496, 0.497], ["Cr", "2b", 0.5, 0, 0.2496]], "relaxed_in": "r²SCAN", "starting_structure": "a calculated one from the Alexandria database"}, "ground_state": {"method": "r²SCAN", "program": "our DFT code", "energy_above_hull_meV_per_atom": 74, "magnetic_order": "ferromagnetic"}, "notes_on_the_results": {"notes": ["Within 1.5 eV of the Fermi level the density of states, per eV and atom and averaged over about 0.1 eV, is highest (1.64) at the lower end of that range. Within 1.5 eV of the Fermi level it is lowest (0.43) at −0.05 eV."]}, "run_times": {"this_property": ["Our DFT code, r²SCAN single point with density of states (8 atoms, 392 k-points, 2,535-point k-mesh for the density of states, spin-polarised): 95 s on 16 vCPUs (AMD EPYC)."]}}